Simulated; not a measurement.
{"formula": "LiCd2MoF8", "space_group": "Cmmm", "property": "band gap", "method": {"name": "HSE06, without phonons or spin–orbit coupling", "program": "dft", "known_error": "In our one test on a magnet of a 4d or 5d metal HSE06's gap was about 2 eV wider than the measured one, and in 44 magnetic insulators of 3d metals it missed by 0.7 eV on average."}, "notes": ["Excitations within a partly filled d shell can absorb light far below this gap.", "An atomic sphere holds only a third to three quarters of a 4d or 5d ion's spin.", "The remaining notes are on the crystal's structure and ground state.", "The gap in r²SCAN+U may be too narrow, but a U on Mo or W can also open a gap in a crystal that is really a metal.", "r²SCAN+U can choose the wrong magnetic order, or give one to a crystal that really has none."], "caution": "The crystal's structure or ground state is in some doubt; see the notes after the results.", "structure": {"cell": {"a": 6.866, "b": 7.056, "c": 6.831}, "sites": [["Li", "2a", 0, 0, 0], ["Cd", "4l", 0, 0.5, 0.2356], ["Mo", "2d", 0, 0, 0.5], ["F", "4g", 0.283, 0, 0], ["F", "4h", 0.3011, 0, 0.5], ["F", "8n", 0, 0.1859, 0.2661]], "relaxed_in": "r²SCAN+U (U = 2.7 eV on Mo)", "starting_structure": "a calculated one from the Alexandria database"}, "values": {"band_gap_eV": 3.0, "gap_type": "direct", "valence_top_at": "Γ", "conduction_bottom_at": "Γ", "least_direct_gap_eV": 3.0, "sizes_of_the_largest_moments_within_atomic_spheres_μB": {"Mo": 1.76}}, "ground_state": {"method": "r²SCAN+U", "program": "dft", "energy_above_hull_meV_per_atom": 38, "band_gap_eV": 2.84, "magnetic_order": "ferromagnetic", "kind_of_order_is_decided_in_this_method": false}, "notes_on_the_results": {"notes": ["Both edges belong to the majority spin.", "The remaining notes are on the crystal's structure and ground state.", "The crystal's relaxation began in space group P-1 with 12 atoms in the primitive cell, and ended within 0.03 Å of the higher symmetry of space group Cmmm.", "The magnetic order is undecided, since the lowest states are too close to rank with confidence.", "The gap depends on the order: in r²SCAN+U and on the same k-points, another state, with opposed spins and no net moment, has a gap that is 0.08 eV wider."]}, "run_times": {"this_property": ["HSE06 single point with band energies (12 atoms, 45 k-points, bands at 7 k-points, spin-polarised): 31 s on 16 vCPUs (Intel Xeon).", "PBEsol+U single point (12 atoms, 20 k-points, spin-polarised): 10 s on 4 vCPUs (Intel Xeon).", "HSE06 single point (12 atoms, 45 k-points, spin-polarised): 22 s on 16 vCPUs (Intel Xeon).", "Together these used 15 vCPU-minutes."]}}